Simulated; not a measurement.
{"material": "amorphous Al₀.₇Y₀.₃O₁.₀₉N₀.₂₇ on GaN", "family": "amorphous insulators on GaN and silicon carbide", "design": {"channel": "GaN", "host": "Al", "guest": "Y", "share": 0.3, "nitrogen": 0.2}, "what": "one periodic stack of amorphous Al₀.₇Y₀.₃O₁.₀₉N₀.₂₇ and GaN(0001), with two interfaces", "formula": "Al37Ga120Y16H18N137O63", "method": "Quenched from the melt with the learned potential PET-MAD, and partly relaxed in r²SCAN with the channel's inner planes held. The barriers use this stack's line-up, HSE06 edges for the channel, and dielectric-dependent PBE0 edges for the vibrating glass. The channel is two mirrored halves, whose backs are capped with hydrogen and face each other across a gap.", "check_against_measurements": {"summary": "Barriers for holes were compared with 18 photoemission values from three groups, mostly of simple oxides on GaN. A change of insulator within one group's values was 0.63 eV off, against 1.03 eV for predicting no change, but among the metal oxides alone it was hardly better than predicting no change. Barriers for electrons failed the same check (1.6 eV off, no better than no change), and oxynitrides, the interface's own dipole and the other properties are unchecked.", "properties": {"barrier for holes": {"bar": "missed, with an error in a change of 0.63 eV, where 0.5 was allowed and predicting no change gives 1.03", "least_change_taken_as_resolved": "0.65 eV"}}, "failed": {"barrier for electrons": "an error in a change of 1.63 eV, against a bar of 0.50 and 1.60 for predicting no change"}}, "known_limit": "Against 12 measured cases on GaN and SiC, ten of this method's conduction edges were within about 0.8 eV, as often high as low. MgO's was about 3 eV too low, and that of an oxide of Al and Ti 1.5 eV too high. So a change in the barrier for electrons between insulators was no better than predicting none.", "caveats": ["By our own rule, a cell is partly crystallised if its cations' strongest Bragg peak is over half a perfect crystal's. Glassy ones have 0.15 to 0.4 of it, and some lie between.", "The hybrid's gaps of these glasses can miss those of real films by about 2 eV either way. Silica's is 9.9 eV against a measured 8.9 (Afanas'ev and Stesmans, 2000), and MgO's barriers on GaN are 2.3 eV for holes and 0.1 for electrons, against a measured 1.2 and 2.8 (Supardan and colleagues, 2019)."], "against_photoemission": "This very pair wasn't compared. In the check's Al₂O₃ on GaN, the insulator's conduction edge over the channel's valence edge is 0.13 eV above the median of 3 series of measurements (whose values span 0.8 eV), and the barrier for holes is within 0.1 eV of the median of 2 series of measurements (whose values span 0.8 eV). Nitrogen moves the valence edge, and this design may miss by another amount.", "quench_ps": 13.8, "partly_crystallised": false, "strongest_bragg_peak_of_the_cations": 0.185, "barriers_ev": {"electrons": 1.531, "holes": 0.577}, "r2scan_gap_at_one_k_point_ev": 1.706, "largest_force_left_ev_angstrom": 0.643, "structure_from_learned_potential": {"lattice_angstrom": [[9.567, 5.524, 0.0], [-9.567, 5.524, 0.0], [0.0, 0.0, 46.575]], "sites_fractional": [["Ga", 0.0027, 0.5009, 0.6015], ["Ga", 0.1652, 0.8347, 0.6039], ["Ga", 0.9993, 0.998, 0.6048], ["Ga", 0.164, 0.3305, 0.6011], ["Ga", 0.3351, 0.6682, 0.5994], ["Ga", 0.3344, 0.168, 0.5997], ["Ga", 0.5007, 0.5031, 0.6046], ["Ga", 0.6697, 0.8362, 0.6027], ["Ga", 0.4984, 0.0008, 0.6016], ["Ga", 0.6646, 0.3352, 0.5988], ["Ga", 0.8317, 0.6644, 0.6048], ["Ga", 0.8325, 0.1685, 0.6055], ["N", 0.1674, 0.6702, 0.5887], ["N", 0.3302, 0.9981, 0.5882], ["N", 0.1636, 0.1637, 0.5886], ["N", 0.3334, 0.4983, 0.5884], ["N", 0.503, 0.8359, 0.5883], ["N", 0.4999, 0.3387, 0.5875], ["N", 0.6667, 0.6665, 0.5897], ["N", 0.8362, 0.004, 0.5892], ["N", 0.6666, 0.1677, 0.5888], ["N", 0.8346, 0.5014, 0.5883], ["N", 0.998, 0.8313, 0.5896], ["N", 0.9985, 0.3321, 0.5887], ["Ga", 0.1662, 0.6675, 0.5466], ["Ga", 0.3325, 0.9989, 0.5464], ["Ga", 0.1651, 0.1654, 0.5466], ["Ga", 0.334, 0.4992, 0.5465], ["Ga", 0.5014, 0.8341, 0.5464], ["Ga", 0.4998, 0.3348, 0.546], ["Ga", 0.6668, 0.6664, 0.5474], ["Ga", 0.8344, 0.0011, 0.5475], ["Ga", 0.6675, 0.1664, 0.5467], ["Ga", 0.8339, 0.5014, 0.5465], ["Ga", 0.9995, 0.8332, 0.5475], ["Ga", 0.999, 0.3325, 0.5468], ["N", 0.0, 0.5, 0.5329], ["N", 0.1667, 0.8333, 0.5329], ["N", 0.0, 0.0, 0.5329], ["N", 0.1667, 0.3333, 0.5329], ["N", 0.3333, 0.6667, 0.5329], ["N", 0.3333, 0.1667, 0.5329], ["N", 0.5, 0.5, 0.5329], ["N", 0.6667, 0.8333, 0.5329], ["N", 0.5, 0.0, 0.5329], ["N", 0.6667, 0.3333, 0.5329], ["N", 0.8333, 0.6667, 0.5329], ["N", 0.8333, 0.1667, 0.5329], ["Ga", 0.0, 0.5, 0.4909], ["Ga", 0.1667, 0.8333, 0.4909], ["Ga", 0.0, 0.0, 0.4909], ["Ga", 0.1667, 0.3333, 0.4909], ["Ga", 0.3333, 0.6667, 0.4909], ["Ga", 0.3333, 0.1667, 0.4909], ["Ga", 0.5, 0.5, 0.4909], ["Ga", 0.6667, 0.8333, 0.4909], ["Ga", 0.5, 0.0, 0.4909], ["Ga", 0.6667, 0.3333, 0.4909], ["Ga", 0.8333, 0.6667, 0.4909], ["Ga", 0.8333, 0.1667, 0.4909], ["N", 0.1667, 0.6667, 0.4771], ["N", 0.3333, 1.0, 0.4771], ["N", 0.1667, 0.1667, 0.4771], ["N", 0.3333, 0.5, 0.4771], ["N", 0.5, 0.8333, 0.4771], ["N", 0.5, 0.3333, 0.4771], ["N", 0.6667, 0.6667, 0.4771], ["N", 0.8333, 1.0, 0.4771], ["N", 0.6667, 0.1667, 0.4771], ["N", 0.8333, 0.5, 0.4771], ["N", 0.0, 0.8333, 0.4771], ["N", 1.0, 0.3333, 0.4771], ["Ga", 0.1667, 0.6667, 0.4351], ["Ga", 0.3333, 1.0, 0.4351], ["Ga", 0.1667, 0.1667, 0.4351], ["Ga", 0.3333, 0.5, 0.4351], ["Ga", 0.5, 0.8333, 0.4351], ["Ga", 0.5, 0.3333, 0.4351], ["Ga", 0.6667, 0.6667, 0.4351], ["Ga", 0.8333, 1.0, 0.4351], ["Ga", 0.6667, 0.1667, 0.4351], ["Ga", 0.8333, 0.5, 0.4351], ["Ga", 0.0, 0.8333, 0.4351], ["Ga", 1.0, 0.3333, 0.4351], ["N", 0.0, 0.5, 0.4214], ["N", 0.1667, 0.8333, 0.4214], ["N", 0.0, 0.0, 0.4214], ["N", 0.1667, 0.3333, 0.4214], ["N", 0.3333, 0.6667, 0.4214], ["N", 0.3333, 0.1667, 0.4214], ["N", 0.5, 0.5, 0.4214], ["N", 0.6667, 0.8333, 0.4214], ["N", 0.5, 0.0, 0.4214], ["N", 0.6667, 0.3333, 0.4214], ["N", 0.8333, 0.6667, 0.4214], ["N", 0.8333, 0.1667, 0.4214], ["Ga", 0.0, 0.5, 0.3794], ["Ga", 0.1667, 0.8333, 0.3794], ["Ga", 0.0, 0.0, 0.3794], ["Ga", 0.1667, 0.3333, 0.3794], ["Ga", 0.3333, 0.6667, 0.3794], ["Ga", 0.3333, 0.1667, 0.3794], ["Ga", 0.5, 0.5, 0.3794], ["Ga", 0.6667, 0.8333, 0.3794], ["Ga", 0.5, 0.0, 0.3794], ["Ga", 0.6667, 0.3333, 0.3794], ["Ga", 0.8333, 0.6667, 0.3794], ["Ga", 0.8333, 0.1667, 0.3794], ["N", 0.1667, 0.6667, 0.3656], ["N", 0.3333, 1.0, 0.3656], ["N", 0.1667, 0.1667, 0.3656], ["N", 0.3333, 0.5, 0.3656], ["N", 0.5, 0.8333, 0.3656], ["N", 0.5, 0.3333, 0.3656], ["N", 0.6667, 0.6667, 0.3656], ["N", 0.8333, 1.0, 0.3656], ["N", 0.6667, 0.1667, 0.3656], ["N", 0.8333, 0.5, 0.3656], ["N", 0.0, 0.8333, 0.3656], ["N", 1.0, 0.3333, 0.3656], ["H", 0.3333, 1.0, 0.3437], ["H", 0.1667, 0.1667, 0.3437], ["H", 0.3333, 0.5, 0.3437], ["H", 0.5, 0.8333, 0.3437], ["H", 0.6667, 0.6667, 0.3437], ["H", 0.6667, 0.1667, 0.3437], ["H", 0.8333, 0.5, 0.3437], ["H", 0.0, 0.8333, 0.3437], ["H", 1.0, 0.3333, 0.3437], ["Ga", 0.0053, 0.4988, 0.9978], ["Ga", 0.1782, 0.832, 0.001], ["Ga", 0.0029, 0.9946, 0.9988], ["Ga", 0.1671, 0.3318, 0.9984], ["Ga", 0.3405, 0.6644, 0.0004], ["Ga", 0.3344, 0.1659, 0.0007], ["Ga", 0.5018, 0.4968, 0.9989], ["Ga", 0.6735, 0.833, 0.0014], ["Ga", 0.5052, 0.9996, 0.0032], ["Ga", 0.6714, 0.331, 0.0053], ["Ga", 0.8353, 0.6615, 0.0006], ["Ga", 0.8435, 0.1675, 0.999], ["N", 0.1729, 0.6634, 0.0135], ["N", 0.3382, 0.0016, 0.0145], ["N", 0.1659, 0.1639, 0.0128], ["N", 0.335, 0.4961, 0.0132], ["N", 0.5056, 0.8322, 0.0145], ["N", 0.503, 0.3322, 0.0146], ["N", 0.6696, 0.6638, 0.0139], ["N", 0.8392, 0.9989, 0.0137], ["N", 0.6726, 0.1642, 0.0148], ["N", 0.8387, 0.4982, 0.0148], ["N", 0.0066, 0.8291, 0.0129], ["N", 0.0054, 0.3346, 0.014], ["Ga", 0.167, 0.6653, 0.0555], ["Ga", 0.3335, 0.0005, 0.0564], ["Ga", 0.1659, 0.1666, 0.0552], ["Ga", 0.3331, 0.4988, 0.0553], ["Ga", 0.5006, 0.8324, 0.0564], ["Ga", 0.4998, 0.3338, 0.0563], ["Ga", 0.667, 0.6659, 0.0557], ["Ga", 0.8346, 0.0006, 0.0556], ["Ga", 0.6683, 0.1659, 0.0567], ["Ga", 0.8356, 0.5009, 0.0563], ["Ga", 0.0009, 0.8331, 0.0554], ["Ga", 0.001, 0.334, 0.0553], ["N", 0.0, 0.5, 0.0695], ["N", 0.1667, 0.8333, 0.0695], ["N", 0.0, 0.0, 0.0695], ["N", 0.1667, 0.3333, 0.0695], ["N", 0.3333, 0.6667, 0.0695], ["N", 0.3333, 0.1667, 0.0695], ["N", 0.5, 0.5, 0.0695], ["N", 0.6667, 0.8333, 0.0695], ["N", 0.5, 0.0, 0.0695], ["N", 0.6667, 0.3333, 0.0695], ["N", 0.8333, 0.6667, 0.0695], ["N", 0.8333, 0.1667, 0.0695], ["Ga", 0.0, 0.5, 0.1115], ["Ga", 0.1667, 0.8333, 0.1115], ["Ga", 0.0, 0.0, 0.1115], ["Ga", 0.1667, 0.3333, 0.1115], ["Ga", 0.3333, 0.6667, 0.1115], ["Ga", 0.3333, 0.1667, 0.1115], ["Ga", 0.5, 0.5, 0.1115], ["Ga", 0.6667, 0.8333, 0.1115], ["Ga", 0.5, 0.0, 0.1115], ["Ga", 0.6667, 0.3333, 0.1115], ["Ga", 0.8333, 0.6667, 0.1115], ["Ga", 0.8333, 0.1667, 0.1115], ["N", 0.1667, 0.6667, 0.1253], ["N", 0.3333, 1.0, 0.1253], ["N", 0.1667, 0.1667, 0.1253], ["N", 0.3333, 0.5, 0.1253], ["N", 0.5, 0.8333, 0.1253], ["N", 0.5, 0.3333, 0.1253], ["N", 0.6667, 0.6667, 0.1253], ["N", 0.8333, 1.0, 0.1253], ["N", 0.6667, 0.1667, 0.1253], ["N", 0.8333, 0.5, 0.1253], ["N", 0.0, 0.8333, 0.1253], ["N", 1.0, 0.3333, 0.1253], ["Ga", 0.1667, 0.6667, 0.1673], ["Ga", 0.3333, 1.0, 0.1673], ["Ga", 0.1667, 0.1667, 0.1673], ["Ga", 0.3333, 0.5, 0.1673], ["Ga", 0.5, 0.8333, 0.1673], ["Ga", 0.5, 0.3333, 0.1673], ["Ga", 0.6667, 0.6667, 0.1673], ["Ga", 0.8333, 1.0, 0.1673], ["Ga", 0.6667, 0.1667, 0.1673], ["Ga", 0.8333, 0.5, 0.1673], ["Ga", 0.0, 0.8333, 0.1673], ["Ga", 1.0, 0.3333, 0.1673], ["N", 0.0, 0.5, 0.181], ["N", 0.1667, 0.8333, 0.181], ["N", 0.0, 0.0, 0.181], ["N", 0.1667, 0.3333, 0.181], ["N", 0.3333, 0.6667, 0.181], ["N", 0.3333, 0.1667, 0.181], ["N", 0.5, 0.5, 0.181], ["N", 0.6667, 0.8333, 0.181], ["N", 0.5, 0.0, 0.181], ["N", 0.6667, 0.3333, 0.181], ["N", 0.8333, 0.6667, 0.181], ["N", 0.8333, 0.1667, 0.181], ["Ga", 0.0, 0.5, 0.2231], ["Ga", 0.1667, 0.8333, 0.2231], ["Ga", 0.0, 0.0, 0.2231], ["Ga", 0.1667, 0.3333, 0.2231], ["Ga", 0.3333, 0.6667, 0.2231], ["Ga", 0.3333, 0.1667, 0.2231], ["Ga", 0.5, 0.5, 0.2231], ["Ga", 0.6667, 0.8333, 0.2231], ["Ga", 0.5, 0.0, 0.2231], ["Ga", 0.6667, 0.3333, 0.2231], ["Ga", 0.8333, 0.6667, 0.2231], ["Ga", 0.8333, 0.1667, 0.2231], ["N", 0.1667, 0.6667, 0.2368], ["N", 0.3333, 1.0, 0.2368], ["N", 0.1667, 0.1667, 0.2368], ["N", 0.3333, 0.5, 0.2368], ["N", 0.5, 0.8333, 0.2368], ["N", 0.5, 0.3333, 0.2368], ["N", 0.6667, 0.6667, 0.2368], ["N", 0.8333, 1.0, 0.2368], ["N", 0.6667, 0.1667, 0.2368], ["N", 0.8333, 0.5, 0.2368], ["N", 0.0, 0.8333, 0.2368], ["N", 1.0, 0.3333, 0.2368], ["H", 0.3333, 1.0, 0.2587], ["H", 0.1667, 0.1667, 0.2587], ["H", 0.3333, 0.5, 0.2587], ["H", 0.5, 0.8333, 0.2587], ["H", 0.6667, 0.6667, 0.2587], ["H", 0.6667, 0.1667, 0.2587], ["H", 0.8333, 0.5, 0.2587], ["H", 0.0, 0.8333, 0.2587], ["H", 1.0, 0.3333, 0.2587], ["O", 0.3814, 0.8461, 0.9097], ["O", 0.2415, 0.4971, 0.687], ["O", 0.348, 0.0285, 0.8106], ["N", 0.243, 0.4756, 0.8244], ["O", 0.7955, 0.4685, 0.9102], ["N", 0.5414, 0.4757, 0.807], ["Al", 0.839, 0.0089, 0.6567], ["N", 0.9926, 0.4948, 0.9573], ["N", 0.9909, 0.3304, 0.9022], ["N", 0.8398, 0.6523, 0.6464], ["Al", 0.447, 0.7694, 0.7679], ["O", 0.0006, 0.1556, 0.6894], ["O", 0.7723, 0.7195, 0.8283], ["O", 0.1642, 0.0737, 0.712], ["Al", 0.9118, 0.405, 0.7607], ["Y", 0.6755, 0.6847, 0.6737], ["Al", 0.7898, 0.8952, 0.7616], ["Y", 0.1887, 0.9834, 0.8452], ["Al", 0.5245, 0.6606, 0.9464], ["O", 0.816, 0.3756, 0.6838], ["O", 0.8401, 0.6323, 0.9611], ["O", 0.5172, 0.0044, 0.9621], ["Al", 0.9576, 0.9864, 0.7046], ["O", 0.1569, 0.8339, 0.6454], ["N", 0.5161, 0.6845, 0.8529], ["Al", 0.6479, 0.3115, 0.8977], ["O", 0.8121, 0.7502, 0.7691], ["Al", 0.2492, 0.7525, 0.8835], ["O", 0.6799, 0.8137, 0.9607], ["O", 0.5363, 0.9954, 0.6984], ["O", 0.5072, 0.0727, 0.7566], ["O", 0.744, 0.0803, 0.8651], ["Al", 0.8267, 0.4754, 0.9473], ["O", 0.2494, 0.8094, 0.708], ["O", 0.6563, 0.3532, 0.6402], ["O", 0.8308, 0.008, 0.9096], ["O", 0.0681, 0.8607, 0.8075], ["Y", 0.7534, 0.2175, 0.8293], ["O", 0.2209, 0.58, 0.8769], ["O", 0.6254, 0.5159, 0.8736], ["O", 0.3528, 0.1971, 0.9619], ["Al", 0.0302, 0.4981, 0.8829], ["Al", 0.4243, 0.9216, 0.8166], ["Y", 0.3504, 0.4331, 0.7804], ["O", 0.6427, 0.2732, 0.8617], ["Al", 0.6721, 0.1539, 0.95], ["O", 0.1753, 0.3429, 0.6419], ["O", 0.0886, 0.7508, 0.7553], ["Al", 0.0654, 0.4402, 0.8183], ["Al", 0.4959, 0.3367, 0.6561], ["O", 0.4945, 0.2868, 0.9142], ["O", 0.3929, 0.7013, 0.9606], ["O", 0.9856, 0.4906, 0.6409], ["O", 0.9601, 0.4528, 0.8471], ["Al", 0.611, 0.8958, 0.7106], ["Y", 0.1921, 0.173, 0.6684], ["O", 0.4836, 0.0003, 0.6408], ["O", 0.9818, 0.2473, 0.8229], ["O", 0.6944, 0.8488, 0.642], ["O", 0.8857, 0.8164, 0.9122], ["Y", 0.3409, 0.8204, 0.6658], ["Al", 0.9982, 0.3384, 0.9433], ["Al", 0.5056, 0.57, 0.883], ["Al", 0.1352, 0.0959, 0.7491], ["Al", 0.6234, 0.4075, 0.7821], ["Al", 0.3625, 0.5799, 0.7143], ["O", 0.501, 0.7245, 0.6969], ["O", 0.6013, 0.0105, 0.8069], ["Al", 0.5902, 0.6498, 0.8197], ["O", 0.1468, 0.3308, 0.9581], ["N", 0.3584, 0.8285, 0.8504], ["N", 0.8339, 0.2135, 0.7715], ["O", 0.2475, 0.0336, 0.7627], ["O", 0.7716, 0.9266, 0.6938], ["Al", 0.9587, 0.9759, 0.8911], ["O", 0.8765, 0.9805, 0.7949], ["O", 0.9363, 0.8145, 0.6952], ["N", 0.0636, 0.6924, 0.8915], ["O", 0.3323, 0.8186, 0.7858], ["N", 0.4683, 0.3053, 0.7585], ["Al", 0.9947, 0.8193, 0.658], ["Al", 0.8331, 0.904, 0.9399], ["Al", 0.8325, 0.485, 0.6545], ["O", 0.3347, 0.6565, 0.6391], ["O", 0.312, 0.65, 0.7435], ["O", 0.3533, 0.1941, 0.6385], ["Al", 0.3767, 0.8457, 0.947], ["O", 0.5907, 0.2603, 0.8045], ["Y", 0.0008, 0.35, 0.6748], ["O", 0.2238, 0.8374, 0.9614], ["Y", 0.1641, 0.3069, 0.8597], ["N", 0.4998, 0.4915, 0.958], ["O", 0.1339, 0.2213, 0.7726], ["Al", 0.8948, 0.8278, 0.8034], ["O", 0.27, 0.2002, 0.8421], ["O", 0.6772, 0.1732, 0.9127], ["O", 0.6652, 0.3203, 0.9621], ["O", 0.9476, 0.9948, 0.7421], ["O", 0.043, 0.491, 0.7856], ["N", 0.4622, 0.2584, 0.6923], ["Y", 0.6443, 0.1693, 0.6676], ["Y", 0.8699, 0.6434, 0.7344], ["Al", 0.6547, 0.0662, 0.7691], ["N", 0.4865, 0.4973, 0.6476], ["Al", 0.5053, 0.3897, 0.7222], ["O", 0.7855, 0.4644, 0.7649], ["Al", 0.3233, 0.5049, 0.6532], ["O", 0.1206, 0.1223, 0.8962], ["N", 0.8395, 0.1782, 0.9591], ["Al", 0.9633, 0.1696, 0.7882], ["Y", 0.5677, 0.8761, 0.8791], ["O", 0.9866, 0.9572, 0.9598], ["N", 0.9973, 0.9857, 0.6467], ["Y", 0.5012, 0.3332, 0.8428], ["O", 0.5527, 0.7001, 0.91], ["Al", 0.4371, 0.1501, 0.7799], ["Al", 0.3346, 0.6361, 0.8444], ["Y", 0.2619, 0.2744, 0.9265], ["Al", 0.163, 0.6725, 0.7341], ["N", 0.8258, 0.1615, 0.6463], ["Al", 0.1933, 0.8697, 0.7815], ["O", 0.0051, 0.5104, 0.7286], ["O", 0.3449, 0.4145, 0.889], ["Y", 0.0328, 0.7635, 0.9359], ["O", 0.9751, 0.9033, 0.8597], ["N", 0.6278, 0.8982, 0.7508], ["O", 0.3955, 0.4628, 0.7315], ["O", 0.4947, 0.6807, 0.7917], ["Al", 0.8258, 0.1652, 0.8976], ["Y", 0.3706, 0.0508, 0.7192], ["Al", 0.5157, 0.3378, 0.95], ["Y", 0.8491, 0.6672, 0.871], ["O", 0.6636, 0.5503, 0.7121]]}, "structure_after_r2scan": {"lattice_angstrom": [[9.567, 5.524, 0.0], [-9.567, 5.524, 0.0], [0.0, 0.0, 46.575]], "sites_fractional": [["Ga", 0.9976, 0.5006, 0.6016], ["Ga", 0.1603, 0.8342, 0.6042], ["Ga", 0.9956, 0.9977, 0.6047], ["Ga", 0.1604, 0.3308, 0.6012], ["Ga", 0.3311, 0.6688, 0.5996], ["Ga", 0.3298, 0.1678, 0.6001], ["Ga", 0.4957, 0.5036, 0.6048], ["Ga", 0.6674, 0.8373, 0.6029], ["Ga", 0.4937, 0.9996, 0.6017], ["Ga", 0.6594, 0.3349, 0.5992], ["Ga", 0.8274, 0.6641, 0.605], ["Ga", 0.8282, 0.1679, 0.605], ["N", 0.1631, 0.6699, 0.5888], ["N", 0.3259, 0.998, 0.5884], ["N", 0.1602, 0.1645, 0.5886], ["N", 0.3294, 0.499, 0.5884], ["N", 0.5, 0.8356, 0.5884], ["N", 0.4954, 0.3386, 0.5877], ["N", 0.6629, 0.6667, 0.5898], ["N", 0.8331, 0.004, 0.5889], ["N", 0.6617, 0.1677, 0.5888], ["N", 0.8296, 0.5006, 0.5883], ["N", 0.9941, 0.8307, 0.5895], ["N", 0.9953, 0.3327, 0.5887], ["Ga", 0.1658, 0.6677, 0.5467], ["Ga", 0.3318, 0.9989, 0.5467], ["Ga", 0.1647, 0.1656, 0.5468], ["Ga", 0.3335, 0.4993, 0.5466], ["Ga", 0.5012, 0.8342, 0.5466], ["Ga", 0.4993, 0.3348, 0.5462], ["Ga", 0.6664, 0.6665, 0.5476], ["Ga", 0.834, 0.0009, 0.5474], ["Ga", 0.6669, 0.1665, 0.5468], ["Ga", 0.8333, 0.5012, 0.5466], ["Ga", 0.999, 0.833, 0.5476], ["Ga", 0.9988, 0.3326, 0.5469], ["N", 0.0, 0.5, 0.5329], ["N", 0.1667, 0.8333, 0.5329], ["N", 0.0, 0.0, 0.5329], ["N", 0.1667, 0.3333, 0.5329], ["N", 0.3333, 0.6667, 0.5329], ["N", 0.3333, 0.1667, 0.5329], ["N", 0.5, 0.5, 0.5329], ["N", 0.6667, 0.8333, 0.5329], ["N", 0.5, 0.0, 0.5329], ["N", 0.6667, 0.3333, 0.5329], ["N", 0.8333, 0.6667, 0.5329], ["N", 0.8333, 0.1667, 0.5329], ["Ga", 0.0, 0.5, 0.4909], ["Ga", 0.1667, 0.8333, 0.4909], ["Ga", 0.0, 0.0, 0.4909], ["Ga", 0.1667, 0.3333, 0.4909], ["Ga", 0.3333, 0.6667, 0.4909], ["Ga", 0.3333, 0.1667, 0.4909], ["Ga", 0.5, 0.5, 0.4909], ["Ga", 0.6667, 0.8333, 0.4909], ["Ga", 0.5, 0.0, 0.4909], ["Ga", 0.6667, 0.3333, 0.4909], ["Ga", 0.8333, 0.6667, 0.4909], ["Ga", 0.8333, 0.1667, 0.4909], ["N", 0.1667, 0.6667, 0.4771], ["N", 0.3333, 1.0, 0.4771], ["N", 0.1667, 0.1667, 0.4771], ["N", 0.3333, 0.5, 0.4771], ["N", 0.5, 0.8333, 0.4771], ["N", 0.5, 0.3333, 0.4771], ["N", 0.6667, 0.6667, 0.4771], ["N", 0.8333, 1.0, 0.4771], ["N", 0.6667, 0.1667, 0.4771], ["N", 0.8333, 0.5, 0.4771], ["N", 0.0, 0.8333, 0.4771], ["N", 1.0, 0.3333, 0.4771], ["Ga", 0.1667, 0.6667, 0.4351], ["Ga", 0.3333, 1.0, 0.4351], ["Ga", 0.1667, 0.1667, 0.4351], ["Ga", 0.3333, 0.5, 0.4351], ["Ga", 0.5, 0.8333, 0.4351], ["Ga", 0.5, 0.3333, 0.4351], ["Ga", 0.6667, 0.6667, 0.4351], ["Ga", 0.8333, 1.0, 0.4351], ["Ga", 0.6667, 0.1667, 0.4351], ["Ga", 0.8333, 0.5, 0.4351], ["Ga", 0.0, 0.8333, 0.4351], ["Ga", 1.0, 0.3333, 0.4351], ["N", 0.0, 0.5, 0.4214], ["N", 0.1667, 0.8333, 0.4214], ["N", 0.0, 0.0, 0.4214], ["N", 0.1667, 0.3333, 0.4214], ["N", 0.3333, 0.6667, 0.4214], ["N", 0.3333, 0.1667, 0.4214], ["N", 0.5, 0.5, 0.4214], ["N", 0.6667, 0.8333, 0.4214], ["N", 0.5, 0.0, 0.4214], ["N", 0.6667, 0.3333, 0.4214], ["N", 0.8333, 0.6667, 0.4214], ["N", 0.8333, 0.1667, 0.4214], ["Ga", 0.0, 0.5, 0.3794], ["Ga", 0.1667, 0.8333, 0.3794], ["Ga", 0.0, 0.0, 0.3794], ["Ga", 0.1667, 0.3333, 0.3794], ["Ga", 0.3333, 0.6667, 0.3794], ["Ga", 0.3333, 0.1667, 0.3794], ["Ga", 0.5, 0.5, 0.3794], ["Ga", 0.6667, 0.8333, 0.3794], ["Ga", 0.5, 0.0, 0.3794], ["Ga", 0.6667, 0.3333, 0.3794], ["Ga", 0.8333, 0.6667, 0.3794], ["Ga", 0.8333, 0.1667, 0.3794], ["N", 0.1667, 0.6667, 0.3656], ["N", 0.3333, 1.0, 0.3656], ["N", 0.1667, 0.1667, 0.3656], ["N", 0.3333, 0.5, 0.3656], ["N", 0.5, 0.8333, 0.3656], ["N", 0.5, 0.3333, 0.3656], ["N", 0.6667, 0.6667, 0.3656], ["N", 0.8333, 1.0, 0.3656], ["N", 0.6667, 0.1667, 0.3656], ["N", 0.8333, 0.5, 0.3656], ["N", 0.0, 0.8333, 0.3656], ["N", 1.0, 0.3333, 0.3656], ["H", 0.3333, 1.0, 0.3437], ["H", 0.1667, 0.1667, 0.3437], ["H", 0.3333, 0.5, 0.3437], ["H", 0.5, 0.8333, 0.3437], ["H", 0.6667, 0.6667, 0.3437], ["H", 0.6667, 0.1667, 0.3437], ["H", 0.8333, 0.5, 0.3437], ["H", 0.0, 0.8333, 0.3437], ["H", 1.0, 0.3333, 0.3437], ["Ga", 0.0042, 0.4961, 0.9972], ["Ga", 0.1756, 0.8326, 0.9997], ["Ga", 0.0024, 0.998, 0.9993], ["Ga", 0.168, 0.3308, 0.9971], ["Ga", 0.3391, 0.6665, 1.0], ["Ga", 0.3361, 0.1682, 0.0008], ["Ga", 0.5045, 0.5024, 0.999], ["Ga", 0.6716, 0.8345, 0.0017], ["Ga", 0.5041, 0.0009, 0.0026], ["Ga", 0.6737, 0.3363, 0.0043], ["Ga", 0.8395, 0.6658, 0.9989], ["Ga", 0.8422, 0.1671, 0.9994], ["N", 0.171, 0.6642, 0.0129], ["N", 0.3375, 0.002, 0.0142], ["N", 0.1676, 0.1657, 0.0129], ["N", 0.3342, 0.4976, 0.0127], ["N", 0.5043, 0.8341, 0.0147], ["N", 0.5049, 0.3354, 0.0145], ["N", 0.6739, 0.6681, 0.0137], ["N", 0.838, 0.9999, 0.0143], ["N", 0.6729, 0.1675, 0.014], ["N", 0.8405, 0.5021, 0.0143], ["N", 0.0073, 0.8331, 0.0126], ["N", 0.0058, 0.3323, 0.0137], ["Ga", 0.1667, 0.6656, 0.0551], ["Ga", 0.3332, 0.0002, 0.056], ["Ga", 0.1661, 0.1671, 0.0552], ["Ga", 0.3325, 0.4989, 0.055], ["Ga", 0.5003, 0.8328, 0.0564], ["Ga", 0.5002, 0.3341, 0.0562], ["Ga", 0.6678, 0.6663, 0.0555], ["Ga", 0.8342, 0.0003, 0.0559], ["Ga", 0.6681, 0.1665, 0.0563], ["Ga", 0.8357, 0.5015, 0.0559], ["Ga", 0.0009, 0.8333, 0.0551], ["Ga", 0.0013, 0.3337, 0.0551], ["N", 0.0, 0.5, 0.0695], ["N", 0.1667, 0.8333, 0.0695], ["N", 0.0, 0.0, 0.0695], ["N", 0.1667, 0.3333, 0.0695], ["N", 0.3333, 0.6667, 0.0695], ["N", 0.3333, 0.1667, 0.0695], ["N", 0.5, 0.5, 0.0695], ["N", 0.6667, 0.8333, 0.0695], ["N", 0.5, 0.0, 0.0695], ["N", 0.6667, 0.3333, 0.0695], ["N", 0.8333, 0.6667, 0.0695], ["N", 0.8333, 0.1667, 0.0695], ["Ga", 0.0, 0.5, 0.1115], ["Ga", 0.1667, 0.8333, 0.1115], ["Ga", 0.0, 0.0, 0.1115], ["Ga", 0.1667, 0.3333, 0.1115], ["Ga", 0.3333, 0.6667, 0.1115], ["Ga", 0.3333, 0.1667, 0.1115], ["Ga", 0.5, 0.5, 0.1115], ["Ga", 0.6667, 0.8333, 0.1115], ["Ga", 0.5, 0.0, 0.1115], ["Ga", 0.6667, 0.3333, 0.1115], ["Ga", 0.8333, 0.6667, 0.1115], ["Ga", 0.8333, 0.1667, 0.1115], ["N", 0.1667, 0.6667, 0.1253], ["N", 0.3333, 1.0, 0.1253], ["N", 0.1667, 0.1667, 0.1253], ["N", 0.3333, 0.5, 0.1253], ["N", 0.5, 0.8333, 0.1253], ["N", 0.5, 0.3333, 0.1253], ["N", 0.6667, 0.6667, 0.1253], ["N", 0.8333, 1.0, 0.1253], ["N", 0.6667, 0.1667, 0.1253], ["N", 0.8333, 0.5, 0.1253], ["N", 0.0, 0.8333, 0.1253], ["N", 1.0, 0.3333, 0.1253], ["Ga", 0.1667, 0.6667, 0.1673], ["Ga", 0.3333, 1.0, 0.1673], ["Ga", 0.1667, 0.1667, 0.1673], ["Ga", 0.3333, 0.5, 0.1673], ["Ga", 0.5, 0.8333, 0.1673], ["Ga", 0.5, 0.3333, 0.1673], ["Ga", 0.6667, 0.6667, 0.1673], ["Ga", 0.8333, 1.0, 0.1673], ["Ga", 0.6667, 0.1667, 0.1673], ["Ga", 0.8333, 0.5, 0.1673], ["Ga", 0.0, 0.8333, 0.1673], ["Ga", 1.0, 0.3333, 0.1673], ["N", 0.0, 0.5, 0.181], ["N", 0.1667, 0.8333, 0.181], ["N", 0.0, 0.0, 0.181], ["N", 0.1667, 0.3333, 0.181], ["N", 0.3333, 0.6667, 0.181], ["N", 0.3333, 0.1667, 0.181], ["N", 0.5, 0.5, 0.181], ["N", 0.6667, 0.8333, 0.181], ["N", 0.5, 0.0, 0.181], ["N", 0.6667, 0.3333, 0.181], ["N", 0.8333, 0.6667, 0.181], ["N", 0.8333, 0.1667, 0.181], ["Ga", 0.0, 0.5, 0.2231], ["Ga", 0.1667, 0.8333, 0.2231], ["Ga", 0.0, 0.0, 0.2231], ["Ga", 0.1667, 0.3333, 0.2231], ["Ga", 0.3333, 0.6667, 0.2231], ["Ga", 0.3333, 0.1667, 0.2231], ["Ga", 0.5, 0.5, 0.2231], ["Ga", 0.6667, 0.8333, 0.2231], ["Ga", 0.5, 0.0, 0.2231], ["Ga", 0.6667, 0.3333, 0.2231], ["Ga", 0.8333, 0.6667, 0.2231], ["Ga", 0.8333, 0.1667, 0.2231], ["N", 0.1667, 0.6667, 0.2368], ["N", 0.3333, 1.0, 0.2368], ["N", 0.1667, 0.1667, 0.2368], ["N", 0.3333, 0.5, 0.2368], ["N", 0.5, 0.8333, 0.2368], ["N", 0.5, 0.3333, 0.2368], ["N", 0.6667, 0.6667, 0.2368], ["N", 0.8333, 1.0, 0.2368], ["N", 0.6667, 0.1667, 0.2368], ["N", 0.8333, 0.5, 0.2368], ["N", 0.0, 0.8333, 0.2368], ["N", 1.0, 0.3333, 0.2368], ["H", 0.3333, 1.0, 0.2587], ["H", 0.1667, 0.1667, 0.2587], ["H", 0.3333, 0.5, 0.2587], ["H", 0.5, 0.8333, 0.2587], ["H", 0.6667, 0.6667, 0.2587], ["H", 0.6667, 0.1667, 0.2587], ["H", 0.8333, 0.5, 0.2587], ["H", 0.0, 0.8333, 0.2587], ["H", 1.0, 0.3333, 0.2587], ["O", 0.3754, 0.8515, 0.9097], ["O", 0.2278, 0.4991, 0.6871], ["O", 0.3314, 0.0377, 0.8133], ["N", 0.219, 0.4854, 0.8239], ["O", 0.8043, 0.4677, 0.9076], ["N", 0.5152, 0.4723, 0.8081], ["Al", 0.8374, 0.0136, 0.6577], ["N", 0.9818, 0.4654, 0.9579], ["N", 0.9854, 0.3262, 0.901], ["N", 0.8308, 0.6517, 0.6466], ["Al", 0.428, 0.7748, 0.7692], ["O", 0.9814, 0.1466, 0.6879], ["O", 0.7503, 0.7155, 0.8303], ["O", 0.1469, 0.0781, 0.7139], ["Al", 0.8878, 0.4114, 0.7617], ["Y", 0.6662, 0.6882, 0.6741], ["Al", 0.7721, 0.9001, 0.7642], ["Y", 0.167, 0.9864, 0.8482], ["Al", 0.5285, 0.6728, 0.9464], ["O", 0.8055, 0.3714, 0.6837], ["O", 0.8685, 0.65, 0.9597], ["O", 0.5134, 0.0092, 0.9616], ["Al", 0.9435, 0.9856, 0.7063], ["O", 0.1478, 0.8312, 0.6453], ["N", 0.4946, 0.6763, 0.8536], ["Al", 0.6415, 0.3174, 0.897], ["O", 0.7934, 0.7572, 0.7731], ["Al", 0.2379, 0.7571, 0.8844], ["O", 0.6754, 0.8326, 0.9611], ["O", 0.5232, 0.9998, 0.6989], ["O", 0.4876, 0.076, 0.7574], ["O", 0.7255, 0.0789, 0.8639], ["Al", 0.8464, 0.4935, 0.9447], ["O", 0.232, 0.8154, 0.7078], ["O", 0.6451, 0.3518, 0.6405], ["O", 0.8282, 0.019, 0.9086], ["O", 0.0495, 0.8617, 0.8098], ["Y", 0.732, 0.2183, 0.8286], ["O", 0.2025, 0.5816, 0.8776], ["O", 0.6093, 0.5076, 0.8754], ["O", 0.3566, 0.2047, 0.9623], ["Al", 0.0117, 0.5051, 0.8855], ["Al", 0.4057, 0.9281, 0.8177], ["Y", 0.3315, 0.4379, 0.7804], ["O", 0.6195, 0.2666, 0.8617], ["Al", 0.6698, 0.1596, 0.9497], ["O", 0.168, 0.3439, 0.642], ["O", 0.0722, 0.762, 0.7555], ["Al", 0.0398, 0.4527, 0.8201], ["Al", 0.4851, 0.3381, 0.6568], ["O", 0.4914, 0.2919, 0.9151], ["O", 0.3887, 0.7063, 0.9606], ["O", 0.9732, 0.4874, 0.6407], ["O", 0.9386, 0.4635, 0.8501], ["Al", 0.5966, 0.8987, 0.7115], ["Y", 0.1838, 0.1744, 0.6696], ["O", 0.4748, 0.9964, 0.6407], ["O", 0.9617, 0.26, 0.8236], ["O", 0.6927, 0.8524, 0.642], ["O", 0.8571, 0.7984, 0.9073], ["Y", 0.3333, 0.8209, 0.6672], ["Al", 0.9967, 0.3237, 0.9419], ["Al", 0.4902, 0.5663, 0.884], ["Al", 0.1166, 0.0982, 0.7512], ["Al", 0.5993, 0.4087, 0.7826], ["Al", 0.3455, 0.5874, 0.715], ["O", 0.4818, 0.7304, 0.6965], ["O", 0.5811, 0.0132, 0.8069], ["Al", 0.5705, 0.6482, 0.8203], ["O", 0.1419, 0.3119, 0.9568], ["N", 0.3462, 0.8297, 0.851], ["N", 0.8152, 0.2191, 0.7717], ["O", 0.2292, 0.0376, 0.7649], ["O", 0.756, 0.925, 0.6949], ["Al", 0.9361, 0.9625, 0.8909], ["O", 0.8591, 0.9913, 0.7969], ["O", 0.924, 0.8172, 0.6953], ["N", 0.0568, 0.7087, 0.8924], ["O", 0.312, 0.8246, 0.7871], ["N", 0.4452, 0.3062, 0.7588], ["Al", 0.9863, 0.8197, 0.6584], ["Al", 0.8263, 0.9806, 0.9463], ["Al", 0.822, 0.484, 0.6551], ["O", 0.3255, 0.6576, 0.6392], ["O", 0.2938, 0.6586, 0.7439], ["O", 0.3436, 0.1948, 0.6388], ["Al", 0.3685, 0.8486, 0.9467], ["O", 0.5723, 0.2634, 0.8046], ["Y", 0.9893, 0.3486, 0.6743], ["O", 0.215, 0.842, 0.9603], ["Y", 0.1491, 0.3285, 0.859], ["N", 0.5148, 0.5079, 0.9587], ["O", 0.1135, 0.2267, 0.7734], ["Al", 0.879, 0.8425, 0.8086], ["O", 0.2447, 0.203, 0.8464], ["O", 0.6764, 0.182, 0.9128], ["O", 0.6709, 0.329, 0.9612], ["O", 0.9293, 0.9932, 0.7436], ["O", 0.0048, 0.5019, 0.7887], ["N", 0.4386, 0.2624, 0.693], ["Y", 0.6363, 0.1658, 0.6671], ["Y", 0.8501, 0.6544, 0.7375], ["Al", 0.6361, 0.0708, 0.7694], ["N", 0.478, 0.4995, 0.6475], ["Al", 0.4869, 0.3951, 0.723], ["O", 0.7582, 0.4661, 0.7643], ["Al", 0.3141, 0.5068, 0.6539], ["O", 0.1128, 0.0512, 0.9036], ["N", 0.8294, 0.1494, 0.9583], ["Al", 0.9452, 0.1794, 0.7893], ["Y", 0.5531, 0.8729, 0.8785], ["O", 0.9736, 0.9749, 0.9598], ["N", 0.9922, 0.9858, 0.646], ["Y", 0.477, 0.3283, 0.8435], ["O", 0.5363, 0.6998, 0.91], ["Al", 0.4159, 0.1526, 0.781], ["Al", 0.3185, 0.6425, 0.8446], ["Y", 0.2566, 0.2508, 0.9241], ["Al", 0.144, 0.6815, 0.7345], ["N", 0.8181, 0.1615, 0.6456], ["Al", 0.1709, 0.8718, 0.7832], ["O", 0.9864, 0.519, 0.7303], ["O", 0.3296, 0.4075, 0.8901], ["Y", 0.0364, 0.8277, 0.9323], ["O", 0.9527, 0.9303, 0.8554], ["N", 0.6103, 0.9019, 0.7517], ["O", 0.3816, 0.4732, 0.7321], ["O", 0.4762, 0.6838, 0.7924], ["Al", 0.8154, 0.1684, 0.8947], ["Y", 0.3548, 0.0572, 0.7204], ["Al", 0.5185, 0.3489, 0.9505], ["Y", 0.8311, 0.6584, 0.8712], ["O", 0.6478, 0.5544, 0.7126]]}, "definitions": "The barrier for holes is the channel's valence edge less the insulator's, and that for electrons is the insulator's conduction edge less the channel's. By our own rule, the glass's valence edge passes over one filled level for every 20 anions, which in oxides usually puts it 0.2 to 0.7 eV under the highest, and with nitrogen can put it further. Its conduction edge passes over up to as many empty levels that are spread over fewer than ten atoms.", "run_times": ["r²SCAN and HSE06 on the channel's crystal (4 atoms): 11 s on 16 vCPUs (Intel Xeon).", "melt, quench and vibrations of the glass with PET-MAD, 6 runs (118 atoms): 1,115 to 1,264 s each on 4 vCPUs (Intel Xeon).", "r²SCAN relaxation of the glass in the DFT code, 6 runs (118 atoms): 129 to 328 s each on 16 vCPUs (AMD EPYC, Intel Xeon).", "levels of the glass in the DFT code, once with HSE06 and twice with dielectric-dependent PBE0, 6 runs (118 atoms): 166 to 237 s each on 16 vCPUs (AMD EPYC).", "melt and quench of the insulator on the channel with PET-MAD, 10 runs (301 atoms): 1,020 to 1,540 s each on 16 vCPUs (AMD EPYC, Intel Xeon).", "r²SCAN relaxation of the stack in the DFT code, 10 runs (391 atoms): 407 to 665 s each on 16 vCPUs (AMD EPYC)."]}